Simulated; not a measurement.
{"formula": "K2Mg3GeAs4", "space_group": "C222", "property": "Bader charges", "method": {"name": "r²SCAN+rVV10, with Bader's analysis of the density", "program": "our DFT code", "known_error": "In our tests on over 100 crystals, our DFT code's and VASP's mean charges of an element differed by 0.01 e in the median, and by about 0.3 e at most, in perchlorates, where our DFT code's match a calculation with all the electrons."}, "notes": ["A Bader charge is not an oxidation state: in a salt it's usually smaller, and in an alloy it also counts how the atoms share the space.", "Our own script averages the atoms' charges, and gives any maximum of the density on a bond between two like atoms of a non-metal or metalloid to those atoms."], "caution": "The crystal's structure or ground state is in some doubt; see the notes after the results.", "structure": {"cell": {"a": 6.053, "b": 14.093, "c": 6.058}, "sites": [["K", "4k", 0.25, 0.25, 0.2609], ["Mg", "2a", 0, 0, 0], ["Mg", "2b", 0, 0.5, 0], ["Mg", "2c", 0.5, 0, 0.5], ["Ge", "2d", 0, 0, 0.5], ["As", "8l", 0.2332, 0.1077, 0.7337]], "relaxed_in": "r²SCAN+rVV10", "starting_structure": "a calculated one, made by putting other elements into a structure from the Materials Project or the Crystallography Open Database and relaxing it with the learned potential PET-OMat"}, "values": {"mean_charges_e": {"K": 0.81, "Mg": 1.59, "Ge": 0.29, "As": -1.67}, "mean_basin_volumes_Å3": {"K": 23.2, "Mg": 6.7, "Ge": 19.6, "As": 43.1}}, "ground_state": {"method": "r²SCAN+rVV10", "program": "our DFT code", "energy_above_hull_meV_per_atom": 37, "magnetic_order": "none"}, "notes_on_the_results": {"notes": ["The remaining notes are on the crystal's structure and ground state.", "The crystal lies 37 meV per atom above another structure of this formula, one from our own calculations in space group P-1.", "At its size, the gap in r²SCAN+rVV10 is typically 20 to 40% too narrow, by our tests, and can be under half the real one."]}, "run_times": {"this_property": ["Our DFT code, r²SCAN+rVV10 single point with Bader charges (10 atoms, 144 k-points): 45 s on 4 vCPUs (Intel Xeon)."]}}